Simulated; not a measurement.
{"formula": "Sc5Ni2Pd", "space_group": "I4/mcm", "property": "optical response and colour of a metal", "method": {"name": "r²SCAN", "program": "dft", "known_error": "In our tests on 21 metals, its reflectance near 633 nm missed the measured one by 4 percentage points in the median, but by 19 to 28 in copper, TiN and AuAl₂, and in an earlier test by 38 in VN."}, "notes": ["The spectrum is that of independent particles, without local fields or spin–orbit coupling. The free electrons' damping isn't calculated, but taken as 0.1 eV. The transitions between bands are smeared by 0.1 eV, and their lifetimes, which would smooth peaks and dips, are left out.", "A reflectance is a flat surface's at normal incidence, and the colour is that of its mirror reflection in daylight. They and ε are means over polarisations. The film is free-standing and has that mean ε, and the sunlight is AM1.5G. The sphere is far smaller than the wavelength, and a value for a range is a mean over photon energy.", "The lowest plasmon is taken as the first energy at which ε₁ rises through zero with an ε₂ under 2, or under 5 if that zero is sharp. The strongest peak of energy loss can lie far higher. Over 8 eV ε₁ often grazes zero, so the plasmon can be many eV wide, and another zero could have counted. Its energy hasn't been tested against measurement."], "values": {"unscreened_plasma_energy_of_free_electrons_eV": 1.95, "least_unscreened_plasma_energy_over_polarisations_eV": 1.85, "polarisation_of_plasmon_and_onset": "none, as they are those of the mean ε", "lowest_plasmon_eV": 12.09, "interband_onset_eV": null, "reflectance_percent": {"450 nm": 48, "550 nm": 50, "633 nm": 54, "650 nm": 54}, "permittivity_at_633_nm": {"ε1": -2.9, "ε2": 15}, "interband_ε2": {"0.5 eV": 88, "0.75 eV": 57, "1 eV": 44, "1.25 eV": 34, "1.5 eV": 23, "2 eV": 15, "3 eV": 12, "5 eV": 6.2}, "plasmonic_quality_−ε1/ε2_at_633_nm": 0.19, "colour_CIELAB": {"L*": 76, "a*": 2, "b*": 2, "C*": 3}, "sunlight_absorbed_by_an_opaque_piece_percent": 41, "daylight_through_a_10_nm_film_percent": 30, "width_of_hyperbolic_range_eV": 0.0, "absorption_of_a_small_sphere_in_water_um2_per_um3": {"400 to 700 nm": 19, "700 to 1350 nm": 5.4}, "mean_interband_ε2_from_800_to_2500_nm": 46}, "structure": {"cell": {"a": 6.964, "c": 12.36}, "sites": [["Sc", "4c", 0, 0, 0], ["Sc", "16l", 0.1628, 0.6628, 0.1415], ["Ni", "8h", 0.3718, 0.8718, 0], ["Pd", "4a", 0, 0, 0.25]], "relaxed_in": "r²SCAN", "starting_structure": "a calculated one from the Alexandria database"}, "ground_state": {"method": "r²SCAN", "program": "dft", "energy_above_hull_meV_per_atom": 24, "magnetic_order": "none"}, "notes_on_the_results": {"notes": ["The free electrons' plasma energy is 1.95 eV (2.0 across c and 1.9 along c). With the transitions between bands, the lowest plasmon lies at 12.09 eV, where the mean ε₁ rises through zero and ε₂, with the free electrons' part, is 1.0.", "Up to 8 eV, the mean ε₂ of the transitions between bands has a local peak of 5.1 at 6.6 eV. It is already over 1 at 0.3 eV, the lowest energy that is looked at, so no onset is given. A clear window, in which it stays under 1 just above the plasmon, is looked for only where the plasmon lies under 5 eV.", "At 633 nm, depending on the polarisation, it reflects 52% across c and 57% along c, a contrast of 4 points by the unrounded values.", "The absorption of a small sphere of it in water has no strong, clear peak between 0.5 and 5 eV, but rises to 84 μm² per μm³ by 5 eV. The sphere's plasmon needs ε₁ near −3.5 and a small ε₂.", "From 0.47 eV to 1.12 eV, ε₁ is negative for one polarisation and positive for another, and that is the widest of several such stretches. But to count as hyperbolic it has to be larger in size than ε₂ in both, and no such range is 0.05 eV wide. Within that stretch it comes nearest at 0.85 eV, where ε is −14 + 55i across c and 9.9 + 49i along c."]}, "run_times": {"this_property": ["r²SCAN single point with independent-particle optics (16 atoms, 200 k-points, 100-point k-mesh for the optics, 278 bands, k·p interpolation between the k-points): 3.5 min on 4 vCPUs (Intel Xeon)."]}}